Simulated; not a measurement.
{"defect": "O in place of N", "place": "3.5 Å inside the electrode from interface 2", "stack": "amorphous SiO₂ between TaN(001) electrodes with 4.0 more O per nm²", "series": ["O in place of N, in a stack of amorphous SiO₂ between TaN(001) electrodes with 4.0 more O per nm², by its depth"], "model": "The clean cell has 281 atoms and an area of 126 Å², with sides of 11.2 and 11.2 Å. It repeats the electrode and the oxide with no vacuum, so it's a shorted capacitor with two interfaces, whose outer planes of metal are 19.9 Å apart. The electrode is 5 atomic planes of stoichiometric rock-salt TaN(001). It has r²SCAN's lattice. The oxide has 5 O atoms beyond its formula for each interface. The learned potential PET-MAD melted the oxide and cooled it over 19 ps to its bulk's density, with springs that kept the electrode whole, the silica fully bonded and the layers from mixing. r²SCAN took the lowest of 3 such stacks, tried 28 local disturbances on it (none of the last round lowered it by over 0.06 eV), and relaxed its atoms and period. It is one model, and a real interface has many structures. A barrier comes from a straight line through the oxide's inner potentials, extended towards the metal, though in a glass they can bend. ", "method": "Plane-wave PAW DFT, with waves that fade out about a cutoff of 510 eV and end at 561, a shifted 2×2×1 k-mesh and 0.2 eV of Gaussian smearing, extrapolated to none. The meta-GGA r²SCAN relaxed all the atoms. The screened hybrid HSE06, the meta-GGA LAK and the GGA PBEsol are single points on its structures. Each functional's last run had a search for lower electronic states, and a free spin unless a note says otherwise. A hybrid gives the oxide the widest gap of these, and is the least suited to the metal. The learned potential PET-MAD relaxed 11 starts at this site. r²SCAN relaxed 3 of the resulting forms. Before r²SCAN's lowest form was chosen, another learned potential relaxed 64 distortions of the best so far, and r²SCAN relaxed 2 of the new forms that it gave. The lattice is the clean stack's. Every formation energy includes r²SCAN's step to a 4×4×1 mesh, which is +0.10 eV. The oxide's band edges are its bulk's in the same functional, lined up by the potential at its inner atoms. A glass's lie in the tails of its bands. The cell is neutral, so any charge on the defect comes from the electrodes, whose Fermi level sets it. Every value is for this cell's 8.0 × 10¹³ defects per cm², with no correction to a lone defect. Inside the oxide that density favours smaller charges, lowers a positive defect's levels and raises a negative one's. No value has vibrations or temperature.", "known_errors": "Against 10 measured barriers for electrons, in stacks with stoichiometric interfaces, HSE06 was 1.34 eV off on average (42% of their size), mostly too low. That failed our check, as it did no better between like cases than predicting no change. Against 8 measured barriers for electrons, in stacks with oxidised interfaces, HSE06 was 0.80 eV off on average (25% of their size), mostly too low. That failed our check, as it did no better between like cases than predicting no change. A defect's shift of the barrier had the measured sign in 9 of 9 cases in HSE06, as a median over sites, though 7 of those medians were under 0.1 eV. No formation energy or size of a shift was checked. Where this model's barriers differ from a real gate's, a defect inside the oxide can take another charge there, and its energy differs by about its charge times that. In r²SCAN, doubling the cell's area (at one k-point) lowered the formation energies of charged defects inside the oxide by 0.07 to 0.21 eV in HfO₂ (four cases, averaging 3.5% of their mean size) and by 0.4 to 0.5 eV in SiO₂ (three, 23%). It moved two in amorphous Al₂O₃ by −0.1 and +0.7 eV, the second of which had rebuilt the small cell's glass, and two at an interface by up to 0.06 eV. A harder search, from other random starts, agreed within 0.02 eV in 22 of 23 sampled cases, and lowered one O vacancy in a glass by 1.4 eV (23%). Both used only PET-MAD. Further starts from another learned potential lowered 5 of 50 cases by over 0.1 eV, by a median of 0.4 eV (19%) and up to 4.8, and the method says whether this case had those. No search annealed, so a lower form can still be missed, above all in a glass.", "conventions": "A formation energy exchanges atoms with O₂ molecules and N₂ molecules. Edges and peaks count from the Fermi level, and the near atoms' places from the defect, with z rising through the oxide from interface 1 to 2. The barrier runs from the Fermi level to the oxide's conduction edge. The bands' shift fades towards a far electrode because the two are shorted. The barrier's shift follows that of the bands back to the nearer interface, and a positive one raises the electrode's effective work function.", "the_site_in_the_clean_stack_in_r²SCAN": [{"atom": "N70", "bonds_angstrom": ["Ta 2.20", "Ta 2.21", "Ta 2.22", "Ta 2.23", "Ta 2.23", "Ta 2.25"], "bader_charge": -1.84}], "electron_barrier_of_the_clean_interface_eV": {"HSE06": 3.28, "LAK": 2.68, "r²SCAN": 2.95, "PBEsol": 2.58}, "agreement_of_the_functionals": {"formation_energy": "the same sign in all, with a spread of 1.92 eV, or 163% of its mean size", "shift_of_the_barrier": "within 0.02 eV of zero in some, with a spread of 0.02 eV"}, "relaxed_structure": {"r²SCAN": {"bonds_angstrom": {"O282": {"Ta50": 1.95, "Ta64": 1.97, "Ta74": 1.98, "Ta34": 2.03}}, "broken_bonds_angstrom": {"N30–Ta64": 3.16}, "largest_move_of_a_host_atom_angstrom": {"within 5 Å": 0.55, "beyond": 0.45}, "near_atoms_angstrom": {"O282": [0.0, 0.0, 0.0], "Ta50": [1.32, -0.62, -1.3], "Ta64": [-1.09, -1.02, 1.28], "Ta74": [0.88, 1.44, 1.03], "Ta34": [-1.31, 0.95, -1.22], "N54": [-1.55, 1.27, 1.16], "N30": [-0.87, -1.1, -1.87], "N40": [0.87, 1.62, -1.52], "Ta77": [1.58, -2.58, 0.89], "Ta41": [-0.43, -2.97, -1.11], "Ta102": [1.21, -0.57, 3.03], "Ta73": [3.21, -0.22, 0.89], "N59": [-0.55, -3.23, 1.07], "Ta42": [-2.97, -1.4, -1.28], "N47": [1.82, -2.77, -1.37], "N92": [0.83, 1.65, 3.14], "N62": [2.92, 2.05, 0.8]}}}, "other_minima_without_the_electronic_search": {"r²SCAN": [{"eV_higher": 0.4, "bonded_to": "five Ta"}, {"eV_higher": 0.5, "bonded_to": "six Ta"}, {"eV_higher": 0.53, "bonded_to": "six Ta"}, {"eV_higher": 0.75, "bonded_to": "four Ta"}]}, "electrons": {"HSE06": {"oxide_edges_nearest_the_defect_in_the_clean_stack_eV": {"valence": -4.19, "conduction": 3.28}, "bader_charges": {"O282": -1.35, "Ta50": 1.96, "Ta64": 1.58, "Ta74": 1.91, "Ta34": 2.22}, "their_changes_from_the_clean_stack": {"Ta50": 0.06, "Ta64": -0.09, "Ta74": 0.13, "Ta34": 0.37}, "spin_on_the_near_atoms_muB": 0.0, "shift_of_the_oxide's_bands_eV_by_distance_from_that_interface": {"4 Å": -0.05, "7 Å": -0.07, "10 Å": -0.08, "13 Å": -0.1, "16 Å": -0.12}}, "LAK": {"oxide_edges_nearest_the_defect_in_the_clean_stack_eV": {"valence": -3.54, "conduction": 2.68}, "bader_charges": {"O282": -1.33, "Ta50": 2.02, "Ta64": 1.65, "Ta74": 1.93, "Ta34": 2.27}, "their_changes_from_the_clean_stack": {"Ta50": 0.05, "Ta64": -0.08, "Ta74": 0.09, "Ta34": 0.36}, "spin_on_the_near_atoms_muB": 0.0, "shift_of_the_oxide's_bands_eV_by_distance_from_that_interface": {"4 Å": -0.04, "7 Å": -0.06, "10 Å": -0.08, "13 Å": -0.1, "16 Å": -0.13}}, "r²SCAN": {"oxide_edges_nearest_the_defect_in_the_clean_stack_eV": {"valence": -3.41, "conduction": 2.95}, "bader_charges": {"O282": -1.31, "Ta50": 1.93, "Ta64": 1.55, "Ta74": 1.86, "Ta34": 2.18}, "their_changes_from_the_clean_stack": {"Ta50": 0.05, "Ta64": -0.11, "Ta74": 0.11, "Ta34": 0.35}, "spin_on_the_near_atoms_muB": 0.0, "shift_of_the_oxide's_bands_eV_by_distance_from_that_interface": {"4 Å": -0.03, "7 Å": -0.06, "10 Å": -0.08, "13 Å": -0.09, "16 Å": -0.12}}, "PBEsol": {"oxide_edges_nearest_the_defect_in_the_clean_stack_eV": {"valence": -3.05, "conduction": 2.58}, "bader_charges": {"O282": -1.27, "Ta50": 1.82, "Ta64": 1.46, "Ta74": 1.77, "Ta34": 2.06}, "their_changes_from_the_clean_stack": {"Ta50": 0.04, "Ta64": -0.12, "Ta74": 0.11, "Ta34": 0.33}, "spin_on_the_near_atoms_muB": 0.0, "shift_of_the_oxide's_bands_eV_by_distance_from_that_interface": {"4 Å": -0.03, "7 Å": -0.05, "10 Å": -0.07, "13 Å": -0.09, "16 Å": -0.11}}}, "run_times": ["search of the defect's forms with the learned potential PET-MAD (281 atoms): 299 s on 16 vCPUs (AMD EPYC).", "relaxation with r²SCAN, 7 runs (281 atoms): 135 to 1,490 s each on 16 vCPUs (AMD EPYC).", "single point with r²SCAN, 4 runs (281 atoms): 426 to 1,131 s each on 32 vCPUs (AMD EPYC).", "relaxations with a learned potential, and not DFT (281 atoms): 15 s on one shared H100.", "single point with HSE06 (281 atoms): 192 s on one H200.", "single point with HSE06 (281 atoms): 249 s on one H100.", "single point with LAK, 2 runs (281 atoms): 858 to 1,601 s each on 32 vCPUs (AMD EPYC).", "single point with PBEsol, 2 runs (281 atoms): 390 to 918 s each on 32 vCPUs (AMD EPYC)."]}